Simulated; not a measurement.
{"formula": "Cs2K3NiAs2", "space_group": "P6_3/mmc", "property": "band gap", "method": {"name": "HSE06, without phonons or spin–orbit coupling", "program": "dft", "known_error": "In our tests on 44 magnetic insulators of 3d metals, HSE06 missed the measured gap, mostly an edge of absorption, by 0.7 eV on average, and was usually too wide."}, "notes": ["HSE06 can open a false gap in a magnetic chalcogenide, pnictide or intermetallic compound of V, Cr, Fe, Co or Ni that is really a metal, or make a real gap far too wide: in one of our tests three times the measured one.", "The remaining notes are on the crystal's structure and ground state.", "r²SCAN+rVV10 can choose the wrong magnetic order, or give one to a crystal that really has none."], "caution": "The crystal's structure or ground state is in some doubt; see the notes after the results.", "values": {"band_gap_eV": 0.71, "gap_type": "indirect", "valence_top_at": "M", "conduction_bottom_at": "Γ", "least_direct_gap_eV": 0.88, "least_direct_gap_at": "Γ", "sizes_of_the_largest_moments_within_atomic_spheres_μB": {"Ni": 0.92}}, "structure": {"cell": {"a": 5.749, "c": 20.003}, "sites": [["Cs", "4f", "1/3", "2/3", 0.0514], ["K", "2c", "1/3", "2/3", 0.25], ["K", "4e", 0, 0, 0.1592], ["Ni", "2d", "1/3", "2/3", 0.75], ["As", "4f", "1/3", "2/3", 0.6365]], "relaxed_in": "r²SCAN+rVV10", "starting_structure": "a calculated one, made by putting other elements into a structure from the Materials Project or the Crystallography Open Database and relaxing it with the learned potential PET-OMat"}, "ground_state": {"method": "r²SCAN+rVV10", "program": "dft", "energy_above_hull_meV_per_atom": 49, "band_gap_eV": 0.07, "magnetic_order": "antiferromagnetic", "kind_of_order_is_decided_in_this_method": false}, "notes_on_the_results": {"notes": ["The remaining notes are on the crystal's structure and ground state.", "The magnetic order is undecided, since the lowest states are too close to rank with confidence.", "A distortion to a lower symmetry strains the crystal by up to 0.2% and shifts atoms by up to 0.08 Å, which is averaged out in the structure that is given.", "Calculated moments can open a gap as narrow as this crystal's in one that is really a metal, as r²SCAN's do in TaSe₂, though a real gap may also be wider."]}, "run_times": {"this_property": ["HSE06 single point with band energies, 2 runs (16 atoms, 15 k-points, spin-polarised): 1.8 min (bands at 5 k-points) and 2.4 min (bands at 7 k-points) on 16 vCPUs (Intel Xeon).", "HSE06 single point (16 atoms, 15 k-points, spin-polarised): 68 s on 16 vCPUs (Intel Xeon).", "Together these used 85 vCPU-minutes."]}}